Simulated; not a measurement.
{"formula": "Y2MnNiGe4", "space_group": "Amm2", "property": "plasma frequency and Fermi velocity", "method": {"name": "r²SCAN", "program": "The DFT code and BoltzTraP2 26.3.1", "known_error": "In our tests on 28 metals, its plasma frequencies missed the measured ones by 13% in the median and were mostly too high, most of all in the magnets Fe and FeSn, at 1.7 and 2.6 times the measured."}, "notes": ["BoltzTraP2 interpolated the bands from 918 irreducible k-points. The sums over the Fermi surface are at 300 K, without spin–orbit coupling. The plasma frequency is Drude's, unscreened. All electrons are taken to have one mean free path λ, which isn't calculated. Correlations that make electrons heavier are left out.", "These are the figures of the magnetic order that is given, and can change much with that order.", "The remaining notes are on the crystal's structure and ground state.", "r²SCAN can give a metal moments that are too large, or that the real one lacks, and can choose the wrong order."], "structure": {"cell": {"a": 4.26, "b": 4.15, "c": 16.793}, "sites": [["Y", "2a", 0, 0, 0], ["Y", "2b", 0.5, 0, 0.2109], ["Mn", "2a", 0, 0, 0.7855], ["Ni", "2b", 0.5, 0, 0.429], ["Ge", "2a", 0, 0, 0.3654], ["Ge", "2a", 0, 0, 0.6439], ["Ge", "2b", 0.5, 0, 0.5641], ["Ge", "2b", 0.5, 0, 0.8601]], "relaxed_in": "r²SCAN", "starting_structure": "a calculated one from the Open Quantum Materials Database"}, "values": {"plasma_frequency_eV": 2.37, "rms_fermi_velocity_1e5_m_per_s": 2.79, "resistivity_times_mean_free_path_1e-16_ohm_m2": 26.7, "lowest_plasma_frequency_eV": 1.98, "highest_plasma_frequency_eV": 2.65, "resistivity_times_mean_free_path_along_best_axis_1e-16_ohm_m2": 21.9, "resistivity_times_mean_free_path_along_worst_axis_1e-16_ohm_m2": 36.1}, "ground_state": {"method": "r²SCAN", "program": "dft", "energy_above_hull_meV_per_atom": 95, "magnetic_order": "antiferromagnetic"}, "notes_on_the_results": {"notes": ["The plasma frequency is 2.65 eV along b, 2.43 along a and 1.98 along c, with a root mean square of 2.37. On their own k-mesh, these sums have 0.51 states per eV and atom at the Fermi level.", "The resistivity times λ is 21.9 × 10⁻¹⁶ Ω m² along b, 25.7 along a and 36.1 along c, with a harmonic mean of 26.7."]}, "run_times": {"this_property": ["r²SCAN single point with band energies, 8 runs (16 atoms, 288 k-points, spin-polarised): from 69 s (bands at 64 k-points) to 4.5 min (bands at 320 k-points) on 16 vCPUs, summing to 20 min.", "BoltzTraP2, band interpolation and Boltzmann transport, 4 runs (16 atoms, 16 bands): from 4 s (64 irreducible k-points) to 9 s (918 irreducible k-points) on 4 vCPUs, summing to 23 s.", "Together these used 5.4 vCPU-hours."]}}